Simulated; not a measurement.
{"formula": "Ba2Bi2S5", "space_group": "C2/m", "property": "Seebeck coefficient against doping and temperature", "of": {"carriers": "electrons"}, "method": {"name": "Boltzmann equation at a constant relaxation time, on r²SCAN's bands with spin–orbit coupling and without rVV10", "program": "The DFT code and BoltzTraP2 26.3.1", "known_error": "In our only tests with gaps over 1 eV in r²SCAN, on three oxides and TiCoSb, whose gaps reach 2.2 eV, it fell short of all 14 measured coefficients, typically by a third."}, "notes": ["BoltzTraP2 interpolated the bands from 547 k-points that symmetry leaves distinct, and misses further points near the edges by about 1 meV.", "Each mass is that of one parabolic band with as many electrons and the same conductivity or Seebeck coefficient. Those are of the electrons alone, and count the undoped crystal's own among them.", "The values without an axis are for grains of all orientations side by side. In so low a symmetry the axes are the conductivity's principal ones, which are found anew at each doping and temperature.", "While one sign of carrier conducts, the coefficient depends on how the relaxation time changes with energy, and not on its length. The second set of values has scattering in proportion to the density of states, which in doped crystals missed measurements by more, nearly always falling short, and sometimes had the wrong sign.", "Doping only moves the Fermi level in the static crystal's bands, which is crude at 10²¹ per cm³. Phonon drag and polarons are left out, and whether the crystal can be so doped or so heated isn't calculated.", "The remaining notes are on the crystal's structure and ground state.", "Without spin–orbit coupling, the gap in r²SCAN+rVV10 of a compound of Pb, Bi or Po can be far wider than the real one, as it is in PbTe and Bi₂Te₃.", "With spin–orbit coupling a gap in r²SCAN+rVV10 is usually too narrow, so it needn't be nearer the real one than the gap without."], "caution": "Some of these results are doubtful; see the notes after them.", "structure": {"cell": {"a": 14.515, "b": 5.364, "c": 8.436, "beta": 125.01}, "sites": [["Ba", "4i", 0.3808, 0, 0.7336], ["Bi", "4i", 0.1113, 0, 0.8082], ["S", "2a", 0, 0, 0], ["S", "4i", 0.122, 0, 0.492], ["S", "4i", 0.3553, 0, 0.0918]], "relaxed_in": "r²SCAN+rVV10", "starting_structure": "a calculated one from the Alexandria database"}, "values": {"net_doping_per_cm3": [1e+18, 1e+19, 1e+20, 1e+21], "seebeck_coefficient_microvolt_per_K": {"300 K": [-465, -273, -124, -60], "600 K": [-605, -409, -230, -89], "900 K": [-552, -476, -286, -112]}, "seebeck_coefficient_with_scattering_by_density_of_states_microvolt_per_K": {"300 K": [-390, -199, -43, -41], "600 K": [-499, -303, -124, -55], "900 K": [-504, -378, -192, -75]}, "seebeck_coefficient_by_axis_microvolt_per_K": {"best conducting": {"300 K": [-462, -270, -124, -68], "600 K": [-612, -416, -240, -92], "900 K": [-578, -483, -293, -111]}, "second": {"300 K": [-468, -276, -121, -27], "600 K": [-584, -387, -203, -59], "900 K": [-447, -445, -255, -91]}, "third": {"300 K": [-469, -277, -132, -80], "600 K": [-630, -435, -259, -117], "900 K": [-683, -509, -318, -134]}}, "conductivity_over_relaxation_time_1e18_per_ohm_m_s": {"300 K": [0.057, 0.55, 4.6, 31], "600 K": [0.041, 0.41, 3.8, 28], "900 K": [0.038, 0.33, 3.2, 25]}, "conductivity_over_relaxation_time_by_axis_1e18_per_ohm_m_s": {"best conducting": {"300 K": [0.079, 0.77, 6.2, 51], "600 K": [0.059, 0.58, 5.4, 44], "900 K": [0.055, 0.49, 4.7, 39]}, "second": {"300 K": [0.066, 0.64, 5.5, 24], "600 K": [0.045, 0.45, 4.0, 21], "900 K": [0.039, 0.32, 3.0, 19]}, "third": {"300 K": [0.025, 0.24, 2.0, 19], "600 K": [0.02, 0.2, 1.9, 18], "900 K": [0.02, 0.19, 1.8, 18]}}, "undoped_seebeck_coefficient_microvolt_per_K": {"600 K": 133, "900 K": 124}, "undoped_seebeck_coefficient_with_scattering_by_density_of_states_microvolt_per_K": {"600 K": -131, "900 K": -52}, "undoped_seebeck_coefficient_by_axis_microvolt_per_K": {"best conducting": {"600 K": 383, "900 K": 345}, "second": {"600 K": 32, "900 K": 43}, "third": {"600 K": -806, "900 K": -563}}, "undoped_conductivity_over_relaxation_time_1e18_per_ohm_m_s": {"600 K": 0.00033, "900 K": 0.02}, "undoped_conductivity_over_relaxation_time_by_axis_1e18_per_ohm_m_s": {"best conducting": {"600 K": 0.00049, "900 K": 0.028}, "second": {"600 K": 0.00043, "900 K": 0.026}, "third": {"600 K": 8.4e-05, "900 K": 0.0058}}, "undoped_carriers_of_each_sign_per_cm3": {"600 K": 3600000000000000.0, "900 K": 2.6e+17}, "fermi_level_above_the_conduction_band_bottom_eV": {"300 K": [-0.07, -0.01, 0.08, 0.23], "600 K": [-0.22, -0.1, 0.03, 0.22], "900 K": [-0.4, -0.23, -0.04, 0.2]}, "conductivity_mass_in_electron_masses": {"300 K": [0.5, 0.51, 0.62, 0.91], "600 K": [0.68, 0.69, 0.75, 1.0], "900 K": [0.85, 0.85, 0.89, 1.1]}, "seebeck_mass_in_electron_masses": {"300 K": [0.8, 0.82, 1.0, 2.0], "600 K": [1.2, 1.2, 1.3, 1.6], "900 K": [1.4, 1.4, 1.4, 1.4]}, "highest_power_factor_over_relaxation_time_1e10_W_per_m_K2_s": {"300 K": 14, "600 K": 28, "900 K": 38}, "doping_at_that_power_factor_per_cm3": {"300 K": 7e+20, "600 K": 5e+20, "900 K": 5e+20}, "seebeck_coefficient_at_that_power_factor_microvolt_per_K": {"300 K": -81, "600 K": -136, "900 K": -166}, "with_a_coefficient_of_at_least_100_microvolt_per_K": {"highest_power_factor_over_relaxation_time_1e10_W_per_m_K2_s": {"300 K": 8.9}, "doping_at_that_power_factor_per_cm3": {"300 K": 2e+20}, "seebeck_coefficient_at_that_power_factor_microvolt_per_K": {"300 K": -101}}, "gap_of_these_bands_eV": 1.06}, "ground_state": {"method": "r²SCAN+rVV10", "program": "dft", "energy_above_hull_meV_per_atom": 90, "magnetic_order": "none"}, "notes_on_the_results": {"notes": ["The undoped crystal's own electrons and holes change the coefficient by 10 μV/K or more up to 10¹⁸ per cm³ at 900 K, and the second set's often at heavier doping and lower temperature too. Those values hang on the gap, and on giving electrons and holes the same relaxation time. r²SCAN usually makes a gap too narrow. HSE06 gives these bands a gap of 1.28 eV.", "The bands have a gap of 1.06 eV, against a gap of 1.66 eV without spin–orbit coupling.", "Within 0.3 eV of their bottom, the conduction bands have minima at a point near k = (0.99, 0.44, −0.5) (2 valleys). Here k is in the reciprocal axes of the conventional cell. Valleys with a barrier of under 15 meV between them count as one.", "The undoped values hang on the gap, and the coefficient above all on the assumption that electrons and holes have the same relaxation time. At 600 and 900 K the two sets disagree even in its sign, so the bands alone don't settle it. At 600 K they hold only for a perfect crystal, since a real one's defects can outnumber so few carriers. At 600 K the coefficient can be tens of μV/K off, since the sums count no state over 18 kT from the Fermi level. At 300 K the gap is too wide for the sums to give them.", "The highest power factor is sought among the dopings of 10¹⁷ to 10²¹ per cm³ that give the coefficient the carriers' own sign, and leave the Fermi level within 0.5 eV of the gap. At 300 K its coefficient is under 100 μV/K in size, so the carriers' own conduction of heat would leave a poor thermoelectric."]}, "run_times": {"this_property": ["r²SCAN single point, 2 runs (9 atoms): 9 s (45 k-points) and 16 s (180 k-points) on 4 vCPUs (AMD EPYC).", "r²SCAN single point with band energies, 3 runs (9 atoms, 45 k-points): from 9 s (bands at 15 k-points) to 13 s (bands at 81 k-points) on 4 vCPUs (AMD EPYC), summing to 33 s.", "r²SCAN+SOC single point with band energies, 3 runs (9 atoms, 45 k-points): from 26 s (bands at 55 k-points) to 72 s (bands at 266 k-points) on 16 vCPUs, summing to 2.5 min.", "BoltzTraP2, band interpolation and Boltzmann transport (9 atoms, 7 bands, 547 irreducible k-points): 5 s on 4 vCPUs (AMD EPYC).", "BoltzTraP2, band interpolation and search for valleys (9 atoms, 7 bands, 547 irreducible k-points): 3 s on 4 vCPUs (AMD EPYC).", "Together these used 45 vCPU-minutes."]}}